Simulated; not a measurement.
{"formula": "Co2NiGe", "space_group": "I4/mmm", "property": "optical response and colour of a metal", "method": {"name": "r²SCAN", "program": "dft", "known_error": "In our tests on 21 metals, its reflectance near 633 nm missed the measured one by 4 percentage points in the median, but by 19 to 28 in copper, TiN and AuAl₂, and in an earlier test by 38 in VN."}, "notes": ["The spectrum is that of independent particles, without local fields or spin–orbit coupling. The free electrons' damping isn't calculated, but taken as 0.1 eV. The transitions between bands are smeared by 0.1 eV, and their lifetimes, which would smooth peaks and dips, are left out.", "A reflectance is a flat surface's at normal incidence, and the colour is that of its mirror reflection in daylight. They and ε are means over polarisations. The film is free-standing and has that mean ε, and the sunlight is AM1.5G. The sphere is far smaller than the wavelength, and a value for a range is a mean over photon energy.", "These are the figures of the magnetic order that is given, and can change much with that order. The plasma energy and colour can be far off if the moments are false.", "The lowest plasmon is taken as the first energy at which ε₁ rises through zero with an ε₂ under 2, or under 5 if that zero is sharp. The strongest peak of energy loss can lie far higher. Over 8 eV ε₁ often grazes zero, so the plasmon can be many eV wide, and another zero could have counted. Its energy hasn't been tested against measurement.", "The remaining notes are on the crystal's structure and ground state.", "r²SCAN puts the magnetic metals Cr, Fe and Co too low in energy beside many of their compounds, so one that has been made can seem unstable, most of all where that element is among its competing phases.", "r²SCAN can give a metal moments that are too large, or that the real one lacks, and can choose the wrong order."], "caution": "The crystal's structure or ground state is in some doubt; see the notes after the results.", "structure": {"cell": {"a": 3.523, "c": 7.315}, "sites": [["Co", "4d", 0, 0.5, 0.25], ["Ni", "2a", 0, 0, 0], ["Ge", "2b", 0, 0, 0.5]], "relaxed_in": "r²SCAN", "starting_structure": "a calculated one from the Alexandria database"}, "values": {"unscreened_plasma_energy_of_free_electrons_eV": 6.08, "least_unscreened_plasma_energy_over_polarisations_eV": 5.96, "polarisation_of_plasmon_and_onset": "none, as they are those of the mean ε", "lowest_plasmon_eV": 18.68, "interband_onset_eV": null, "reflectance_percent": {"450 nm": 57, "550 nm": 58, "633 nm": 60, "650 nm": 59}, "permittivity_at_633_nm": {"ε1": -4.1, "ε2": 22}, "interband_ε2": {"0.5 eV": 43, "0.75 eV": 32, "1 eV": 25, "1.25 eV": 23, "1.5 eV": 22, "2 eV": 21, "3 eV": 13, "5 eV": 7.5}, "plasmonic_quality_−ε1/ε2_at_633_nm": 0.18, "colour_CIELAB": {"L*": 81, "a*": 1, "b*": 1, "C*": 2}, "sunlight_absorbed_by_an_opaque_piece_percent": 36, "daylight_through_a_10_nm_film_percent": 23, "width_of_hyperbolic_range_eV": 0.0, "absorption_of_a_small_sphere_in_water_um2_per_um3": {"400 to 700 nm": 16, "700 to 1350 nm": 5.5}, "mean_interband_ε2_from_800_to_2500_nm": 28}, "ground_state": {"method": "r²SCAN", "program": "dft", "energy_above_hull_meV_per_atom": 109, "magnetic_order": "ferromagnetic", "kind_of_order_is_decided_in_this_method": false}, "notes_on_the_results": {"notes": ["The free electrons' plasma energy is 6.08 eV (6.1 across c and 6.0 along c). The mean ε₁ first rises through zero at 3.97 eV, but with an ε₂ of 6.9 that is too damped to count as a plasmon. The lowest zero that is sharp, or has little loss, is the plasmon at 18.68 eV.", "Up to 8 eV, the mean ε₂ of the transitions between bands has a local peak of 8.4 at 5.4 eV. It is already over 1 at 0.3 eV, the lowest energy that is looked at, so no onset is given. A clear window, in which it stays under 1 just above the plasmon, is looked for only where the plasmon lies under 5 eV.", "At 633 nm, by axis, ε is −0.35 + 23i across c and −12 + 20i along c. Depending on the polarisation, it reflects 56% across c and 67% along c, a contrast of 11 points.", "The absorption of a small sphere of it in water has no strong, clear peak between 0.5 and 5 eV, but rises to 47 μm² per μm³ by 5 eV. The sphere's plasmon needs ε₁ near −3.5 and a small ε₂.", "From 3.58 eV to 4.13 eV, ε₁ is negative for one polarisation and positive for another, and that is the widest of several such stretches. But to count as hyperbolic it has to be larger in size than ε₂ in both, and no such range is 0.05 eV wide. Within that stretch it comes nearest at 3.85 eV, where ε is −1.6 + 6.3i across c and 1.7 + 7.2i along c.", "The remaining notes are on the crystal's structure and ground state.", "Another structure of this formula, one built by analogy with a form of Co₂FeGe, in space group Fm-3m, lies 14 meV per atom below the crystal.", "The magnetic order is undecided, since the lowest states are too close to rank with confidence."]}, "run_times": {"this_property": ["r²SCAN single point with independent-particle optics (4 atoms, 4,800 k-points, 67 bands, k·p interpolation between the k-points, spin-polarised): 2.8 min on 4 vCPUs (AMD EPYC)."]}}